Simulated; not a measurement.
{"formula": "K2TlUCl8", "space_group": "P2/m", "property": "band gap", "method": {"name": "HSE06, without phonons or spin–orbit coupling", "program": "dft", "known_error": "We have no test on such magnets, and in our tests on four magnetic dioxides of actinides HSE06 missed the measured gap by 0.3 eV on average."}, "notes": ["The least direct gap is taken within one spin.", "Spin–orbit coupling, which is left out, may narrow this gap.", "In our tests on 202 insulators with thallium, it took 0.15 eV off the gap in the median, and up to 1.0.", "Coordinates of k are in the reciprocal axes of the conventional cell.", "The remaining notes are on the crystal's structure and ground state.", "The ground state's moments on uranium are the spins alone, without the orbital moments that spin–orbit coupling brings. The real moments on uranium, and their order, may be quite different, or they may vanish.", "r²SCAN+U can choose the wrong magnetic order, or give one to a crystal that really has none."], "caution": "The crystal's structure or ground state is in some doubt; see the notes after the results.", "structure": {"cell": {"a": 6.052, "b": 9.515, "c": 7.506, "beta": 91.02}, "sites": [["K", "2i", 0, 0.2331, 0], ["Tl", "1g", 0.5, 0, 0.5], ["U", "1h", 0.5, 0.5, 0.5], ["Cl", "2m", 0.1209, 0, 0.2427], ["Cl", "2n", 0.2598, 0.5, 0.2144], ["Cl", "4o", 0.2644, 0.3094, 0.6337]], "relaxed_in": "r²SCAN+U (U = 1 eV on uranium)", "starting_structure": "a calculated one from the Alexandria database"}, "values": {"band_gap_eV": 1.26, "gap_type": "indirect, but nearly direct", "valence_top_at": "zone-boundary point k = (0.5, 0.5, 0)", "conduction_bottom_at": "zone-boundary point k = (0, 0, 0.5)", "least_direct_gap_eV": 1.29, "least_direct_gap_at": "zone-boundary point k = (0.5, 0.5, 0)", "band_gap_with_spin_orbit_eV": null, "sizes_of_the_largest_moments_within_atomic_spheres_μB": {"U": 1.07}}, "ground_state": {"method": "r²SCAN+U", "program": "dft", "energy_above_hull_meV_per_atom": 91, "band_gap_eV": 0.4, "band_gap_with_spin_orbit_eV": 0.28, "magnetic_order": "ferromagnetic", "kind_of_order_is_decided_in_this_method": false}, "notes_on_the_results": {"notes": ["Both edges belong to the majority spin.", "HSE06 with spin–orbit coupling isn't set up here for magnets. The change that the coupling makes in r²SCAN+U would leave a gap of 1.14 eV, but what it does to this partly filled shell there needn't hold in HSE06.", "The remaining notes are on the crystal's structure and ground state.", "The crystal's relaxation moved far from the starting structure.", "The magnetic order is undecided, since the lowest states are too close to rank with confidence."]}, "run_times": {"this_property": ["HSE06 single point with band energies (12 atoms, 24 k-points, bands at 5 k-points, spin-polarised): 7.1 min on 16 vCPUs (Intel Xeon).", "HSE06 single point with band energies (12 atoms, 24 k-points, bands at 5 k-points, spin-polarised): 78 s on 32 vCPUs (AMD EPYC).", "PBEsol+U single point, 2 runs (12 atoms, 8 k-points, spin-polarised): 19 to 24 s each on 4 vCPUs (Intel Xeon).", "PBEsol+U search for the lowest filling of the orbitals (12 atoms, 8 k-points, spin-polarised, light settings): 4.0 min on 4 vCPUs (Intel Xeon).", "HSE06 single point with band energies, with its SCF unconverged (12 atoms, 24 k-points, bands at 5 k-points, spin-polarised): 18 s on 32 vCPUs (AMD EPYC).", "Together these used 3.1 vCPU-hours."]}}